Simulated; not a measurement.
{"formula": "Ca2Al3Si4", "space_group": "Cmc2_1", "property": "plasma frequency and Fermi velocity", "method": {"name": "r²SCAN", "program": "The DFT code and BoltzTraP2 26.3.1", "known_error": "In our tests on 28 metals, its plasma frequencies missed the measured ones by 13% in the median and were mostly too high, most of all in the magnets Fe and FeSn, at 1.7 and 2.6 times the measured."}, "notes": ["BoltzTraP2 interpolated the bands from 1994 irreducible k-points. The sums over the Fermi surface are at 300 K, without spin–orbit coupling. The plasma frequency is Drude's, unscreened. All electrons are taken to have one mean free path λ, which isn't calculated. Correlations that make electrons heavier are left out."], "structure": {"cell": {"a": 5.743, "b": 14.795, "c": 7.904}, "sites": [["Ca", "4a", 0, 0.1385, 0], ["Ca", "4a", 0, 0.352, 0.1853], ["Al", "4a", 0, 0.0701, 0.592], ["Al", "4a", 0, 0.2556, 0.5592], ["Al", "4a", 0, 0.4462, 0.5367], ["Si", "8b", 0.2155, 0.3119, 0.8295], ["Si", "8b", 0.2327, 0.0244, 0.3104]], "relaxed_in": "r²SCAN", "starting_structure": "a calculated one from the Materials Cloud three-dimensional crystals database, as copied in the data set Massive Atomic Diversity"}, "values": {"plasma_frequency_eV": 3.77, "rms_fermi_velocity_1e5_m_per_s": 5.81, "resistivity_times_mean_free_path_1e-16_ohm_m2": 22.3, "lowest_plasma_frequency_eV": 2.5, "highest_plasma_frequency_eV": 4.59, "resistivity_times_mean_free_path_along_best_axis_1e-16_ohm_m2": 16.1, "resistivity_times_mean_free_path_along_worst_axis_1e-16_ohm_m2": 39.6}, "ground_state": {"method": "r²SCAN", "program": "dft", "energy_above_hull_meV_per_atom": 194, "magnetic_order": "none"}, "notes_on_the_results": {"notes": ["The plasma frequency is 4.59 eV along a, 3.92 along c and 2.50 along b, with a root mean square of 3.77. On their own k-mesh, these sums have 0.30 states per eV and atom at the Fermi level.", "The resistivity times λ is 16.1 × 10⁻¹⁶ Ω m² along a, 21.3 along c and 39.6 along b, with a harmonic mean of 22.3."]}, "run_times": {"this_property": ["r²SCAN single point with band energies, 10 runs (18 atoms, 160 k-points): from 16 s (bands at 51 k-points) to 74 s (bands at 997 k-points) on 16 vCPUs, summing to 7.2 min.", "BoltzTraP2, band interpolation and Boltzmann transport, 5 runs (18 atoms, 7 bands): from 3 s (51 irreducible k-points) to 21 s (1,994 irreducible k-points) on 4 vCPUs (Intel Xeon), summing to 42 s.", "Together these used 2.0 vCPU-hours."]}}